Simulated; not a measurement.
{"formula": "Y2Te3", "space_group": "C2/m", "property": "refractive index and optical absorption", "method": {"name": "r²SCAN with spin–orbit coupling, by independent particles, with the shift that would give HSE06's gap without the coupling, and without excitons, local fields or phonons", "program": "dft", "known_error": "In our tests it missed 15 measured gaps of compounds of Tl, Pb or Bi by 0.4 eV on average, mostly too low, and eight refractive indices were 4% too high."}, "notes": ["Each transition is smeared by 0.1 eV, which limits how well an onset is placed.", "The onsets share the error of HSE06's gap. In our tests on 150 semiconductors to which it gave 1 to 4 eV, HSE06 missed the measured gap by 0.3 eV on average, and was up to about 1 eV too narrow in ionic ones.", "The remaining notes are on the crystal's structure and ground state.", "Without spin–orbit coupling, a narrow gap in r²SCAN+rVV10 of a compound of Sb, Te, Hg or Tl can be too wide as well as too narrow.", "With spin–orbit coupling a gap in r²SCAN+rVV10 is usually too narrow, so it needn't be nearer the real one than the gap without."], "caution": "Some of these results are doubtful; see the notes after them.", "values": {"refractive_index_at_long_wavelengths": 2.87, "electronic_permittivity": 8.25, "refractive_index_at_589_nm": 3.79, "refractive_index_at_589_nm_by_polarisation": {"at 4° from c": 3.74, "along b": 3.81, "nearly perpendicular to the bc plane": 3.82}, "birefringence_at_long_wavelengths": 0.046, "birefringence_at_589_nm": 0.081, "abbe_number": null, "onset_of_direct_absorption_at_1_per_μm_eV": 1.94, "onset_above_band_gap_eV": 1.09, "onset_of_direct_absorption_at_10_per_μm_eV": 2.2, "direct_absorption_at_589_nm_per_μm": 4.6, "efficiency_of_an_ideal_solar_cell_0.5_μm_thick_by_direct_absorption_percent": 8.4}, "structure": {"cell": {"a": 7.514, "b": 13.009, "c": 7.502, "beta": 109.52}, "sites": [["Y", "2a", 0, 0, 0], ["Y", "2d", 0, 0.5, 0.5], ["Y", "4g", 0, 0.334, 0], ["Te", "4i", 0.2488, 0, 0.7458], ["Te", "8j", 0.2493, 0.3335, 0.7486]], "relaxed_in": "r²SCAN+rVV10", "starting_structure": "a calculated one from the Alexandria database"}, "ground_state": {"method": "r²SCAN+rVV10", "program": "dft", "energy_above_hull_meV_per_atom": 0, "magnetic_order": "none"}, "notes_on_the_results": {"notes": ["Every transition is moved up by 0.33 eV, which without the coupling would make the least direct gap 1.86 eV, as in HSE06. The coupling narrows r²SCAN's least direct gap by 0.09 eV, to 1.45 eV, which the shift makes 1.78 eV. It narrows r²SCAN's band gap by 0.29 eV, and the same change turns the 1.13 eV in HSE06 into 0.85 eV.", "The absorption at 589 nm is rough: near that height above the edge, a sum on this k-mesh without the coupling is up to 60% off the converged absorption. The absorption that is given below without the coupling is the converged one.", "Some polarisation reaches 1 per μm at 1.84 eV, and at 2.04 eV all of them do, a spread of 0.20 eV. The first polarisation lies at 50° from a and the last at 30° from c, 90° apart.", "Up to 9 eV, the mean ε₂, smoothed, has peaks of 10 at 2.9 eV and 8.0 at 5.9 eV.", "Light of 589 nm lies above the direct gap, so the index there is the real part of a complex one, which we haven't tested and which can change fast with the wavelength. The mean index rises by 0.1715 from 656 to 486 nm, for an Abbe number of 16.3, which doesn't count, since the crystal absorbs at or near those wavelengths.", "Sunlight (AM1.5G) offers 52.4 mA/cm² above the band gap of 0.85 eV, of which a film 500 nm thick on a mirror, with no reflection at its front, absorbs 17.1 by direct transitions. With only the radiative loss of a perfect absorber with that gap, a film's efficiency would be 8.4%. With so indirect a gap a real film also absorbs with a phonon's help, as silicon does, and could be far more efficient.", "Without the coupling, by the same functional and shift, absorption would reach 1 per μm at 2.13 eV, which is 1.00 eV above its band gap of 1.13 eV; the spread between polarisations would be 0.24 eV; at 589 nm the absorption would be 0.76 per μm and the index 3.56; a film's efficiency would be 10.1%."]}, "run_times": {"this_property": ["r²SCAN single point, 2 runs (10 atoms): 10 s (3×3×3 k-mesh) and 24 s (5×5×5 k-mesh) on 4 vCPUs (AMD EPYC).", "r²SCAN single point with band energies, 2 runs (10 atoms, 4×4×4 k-mesh): 12 s (bands at 55 k-points) and 15 s (bands at 137 k-points) on 16 vCPUs (AMD EPYC).", "HSE06 single point with band energies (10 atoms, 40 k-points, bands at 2 k-points): 35 s on 16 vCPUs (AMD EPYC).", "r²SCAN+SOC single point with band energies (10 atoms, 40 k-points, with a search for the band edges over many further k-points): 22 s on 16 vCPUs (AMD EPYC).", "r²SCAN+SOC single point with independent-particle optics (10 atoms, 5×5×5 k-mesh, 10×10×10 k-mesh for the optics, 160 empty bands): 28 min on 32 vCPUs (AMD EPYC).", "r²SCAN single point with independent-particle optics (10 atoms, 5×5×5 k-mesh, 10×10×10 k-mesh for the optics, 80 empty bands): 2.9 min on 16 vCPUs (AMD EPYC).", "r²SCAN single point with independent-particle optics (10 atoms, 96 k-points, 80 empty bands): 18 min on 4 vCPUs (AMD EPYC).", "Together these used 17 vCPU-hours."]}}